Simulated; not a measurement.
{"material": "amorphous SiO₂/largely crystalline HfO₂ with an oxide layer of 75% Ti and 25% Ge", "family": "dipole layers between amorphous silica and largely crystalline hafnia", "design": {"dopant": "Ti", "codopant": "Ge", "share": 25}, "added_cations_1e14_per_cm2": {"Ge": 1.81, "Ti": 5.44}, "method": "Learned potentials made this structure. NEP89 quenched the two films, and PET-MAD relaxed them, and then, with every mass set to 25 u, melted the middle of the stack at 5000 K, held it at 3200 K for 4.5 ps, cooled it to 1400 K in 9 ps and then to 100 K, and relaxed it. r²SCAN at 500 eV (PAW, Γ point, dipole correction) then relaxed it for up to 12 steps, towards 0.12 eV/Å. Atoms tagged 0 stayed where the potentials put them, and those tagged 2 moved as one body. The undoped stacks' and crystalline oxides' values were calculated beforehand in the DFT code, with the same PAW files. A threshold shift is the vacuum step of a blank, which is the same stack with a layer of HfO₂, less this stack's.", "check_against_measurements": "This method missed its check: for six elements, differences between mean shifts were 0.32 V off, where 0.25 was allowed and predicting no change gives 0.44. That supports a large change's direction, and not its size. The other quantities are unchecked. No measured shift was compared for Ge. Measured with Ti alone, in other stacks: about +0.25 V for 1 nm of its oxide (Maeng et al., Applied Physics Letters 96, 082905, 2010).", "limits": "There is no silicon channel, gate metal or fixed charge, and the layer was put at the interface by hand. The potentials have no explicit long-range electrostatics. PET-MAD's energies favour large dipoles more than r²SCAN's do, so it probably exaggerates differences between layers. The slab's free faces can set its gap. The melt's height is fixed by an assumed volume for each oxide, which the added thickness mostly repeats.", "note": "This is one small glass. Its step scatters from glass to glass by 0.6 to 1.2 V, depending on the layer, so only the mean of many is a prediction. A state's shares are as the DFT code divides it among the atoms, and another division would give other shares.", "zero_of_the_shifts": "The blank only adds HfO₂ to HfO₂, which should shift nothing, yet its vacuum step lies 0.26 ± 0.05 V from that of the stack with no layer, for an unknown cause. So the zero of these shifts is unsure by about that much, and those from the blank were mostly more negative than the measured ones. This layer's mean shift is negative from the blank and positive from the stack with no layer, so the calculation doesn't show which way it moves a threshold.", "threshold_shift_of_all_cells_V": {"mean": -0.078, "standard_error": 0.054, "cells": 124, "mean_from_the_stack_with_no_layer": 0.187}, "r2SCAN": {"vacuum_step_hafnia_less_silica_eV": -1.566, "slab_gap_eV": 3.239, "highest_filled_state_shares": {"O": 0.95, "Si": 0.01, "Hf": 0.02, "Ge": 0.01, "Ti": 0.01}, "lowest_empty_state_shares": {"O": 0.19, "Si": 0.0, "Hf": 0.03, "Ge": 0.0, "Ti": 0.78}, "threshold_shift_V": 0.601, "largest_force_left_eV_per_angstrom": 0.086, "dopants": {"Ge": {"effective_coordination_number": 4.36, "oxygen_bond_angstrom": 1.78, "share_of_its_oxygens_on_Si": 0.67, "share_of_its_oxygens_on_Hf": 0.22}, "Ti": {"effective_coordination_number": 4.57, "oxygen_bond_angstrom": 1.905, "share_of_its_oxygens_on_Si": 0.28, "share_of_its_oxygens_on_Hf": 0.68}}, "Si_O_Si_bridges": 39, "oxygens_on_one_Si": 18, "O_O_bonds": 0}, "HSE06_on_that_structure": {"vacuum_step_hafnia_less_silica_eV": -1.69, "slab_gap_eV": 4.546}, "structure_from_the_learned_potentials": {"cell_angstrom": [10.5, 10.5, 29.0], "elements": "O Si Si Si O O O Si O O O O O O O Si O O Si Si O O Si O O Si O O Si O Si O Si O Si O O O Si O O O O O Si Si O O O Si O O O O Si O O Si O O O O O Si O Si O Si Si Si O O O O Hf O O O Hf Hf O Hf O Hf Hf O O Hf O O O O Hf O O O O Hf Hf O O O Hf O O Hf O O O O Hf O Hf Hf O O Hf Hf Hf O O O O O O O O O Hf O O Hf Hf Hf Hf O O O O Hf O O O O O O Ge Ti Ti O O O O O Ge O O O Ti O O O O O Ti O Ti Ti", "tags": "000101011001010100111011011100010111100000010000100101010111101011000101121212111112222212121112122222221121222112121211212212111121221211222111111111111111111111111111", "positions_angstrom": [[7.743, 0.365, 5.797], [9.655, 6.299, 8.416], [7.18, 1.645, 6.672], [7.916, 4.563, 12.198], [1.966, 5.513, 5.999], [2.848, 3.895, 10.02], [10.245, 7.582, 7.631], [2.449, 9.838, 10.5], [3.713, 0.377, 10.47], [6.762, 8.245, 5.603], [7.498, 1.3, 8.25], [9.275, 1.143, 10.665], [8.402, 5.485, 7.765], [5.338, 9.521, 12.029], [0.429, 5.288, 8.337], [9.301, 8.371, 16.431], [3.124, 0.401, 7.024], [3.268, 7.054, 7.761], [2.166, 4.656, 14.323], [1.759, 4.03, 11.233], [6.878, 4.979, 11.015], [9.973, 4.476, 6.046], [5.821, 6.202, 11.182], [4.914, 5.83, 12.482], [5.882, 6.712, 7.59], [10.234, 6.289, 11.304], [6.805, 7.487, 11.454], [7.254, 9.919, 10.306], [1.796, 0.036, 7.893], [5.55, 1.588, 6.473], [4.544, 6.226, 8.348], [1.142, 0.129, 11.072], [3.195, 3.532, 8.44], [9.431, 6.688, 9.946], [4.67, 0.502, 11.77], [9.304, 9.112, 14.987], [0.728, 2.807, 10.948], [1.057, 1.199, 8.788], [6.973, 10.341, 8.799], [4.412, 6.795, 5.463], [4.245, 4.676, 7.966], [9.366, 8.758, 5.611], [4.045, 2.17, 8.549], [10.332, 7.582, 12.229], [7.913, 9.271, 6.192], [8.308, 4.665, 6.368], [7.144, 5.593, 5.564], [2.264, 9.379, 8.939], [3.594, 0.629, 12.994], [2.872, 6.86, 6.184], [5.365, 10.351, 8.441], [4.84, 6.437, 9.928], [7.734, 9.245, 7.84], [2.739, 8.732, 11.652], [6.051, 6.814, 5.978], [1.133, 5.521, 11.051], [7.751, 3.126, 6.342], [6.824, 9.07, 11.645], [7.353, 1.357, 13.92], [3.611, 7.39, 19.222], [1.061, 9.519, 18.047], [1.903, 3.441, 7.428], [9.356, 5.186, 12.07], [0.908, 4.65, 6.905], [1.836, 3.883, 15.707], [4.28, 5.938, 16.091], [0.64, 10.018, 6.922], [0.274, 8.526, 6.431], [4.538, 0.976, 7.591], [0.362, 1.348, 10.324], [1.712, 7.989, 5.793], [7.974, 7.381, 16.392], [3.722, 5.211, 14.691], [2.267, 5.728, 21.716], [10.071, 2.247, 19.427], [10.24, 2.233, 21.509], [6.015, 9.052, 17.788], [2.268, 9.229, 21.718], [4.745, 2.2, 19.391], [4.702, 5.603, 19.395], [8.661, 2.238, 17.964], [10.178, 5.655, 19.276], [0.907, 7.541, 19.757], [3.734, 9.228, 23.116], [6.398, 0.485, 22.014], [7.513, 2.236, 21.716], [4.986, 5.734, 21.532], [6.398, 7.483, 22.014], [7.604, 0.586, 16.288], [5.029, 0.482, 23.488], [3.39, 2.018, 17.852], [7.844, 3.985, 23.533], [10.094, 9.277, 19.44], [6.088, 3.923, 19.859], [0.89, 3.928, 19.735], [7.511, 9.234, 21.719], [1.299, 9.319, 14.018], [3.734, 2.227, 23.116], [8.99, 2.233, 23.097], [10.283, 7.483, 23.463], [7.842, 0.486, 23.532], [10.239, 5.732, 21.509], [3.733, 5.728, 23.114], [4.985, 9.233, 21.533], [8.919, 7.403, 19.522], [0.29, 7.609, 14.134], [2.586, 7.477, 23.532], [8.836, 0.431, 19.564], [2.586, 3.978, 23.532], [5.029, 7.479, 23.489], [1.154, 0.478, 21.997], [8.822, 9.228, 17.736], [2.029, 7.687, 17.883], [1.154, 3.978, 21.994], [0.886, 0.531, 19.932], [2.585, 0.478, 23.537], [7.478, 3.936, 18.226], [8.99, 5.732, 23.096], [2.178, 3.778, 17.785], [0.966, 2.054, 17.938], [10.284, 3.98, 23.465], [3.998, 4.957, 17.343], [10.281, 0.483, 23.464], [5.029, 3.982, 23.49], [6.048, 7.588, 19.946], [4.986, 2.235, 21.533], [6.117, 0.426, 19.733], [9.391, 6.044, 14.753], [4.724, 9.251, 19.402], [3.546, 3.956, 19.521], [2.268, 2.227, 21.718], [7.315, 7.52, 18.358], [1.153, 7.479, 21.994], [8.99, 9.232, 23.096], [4.776, 9.479, 15.999], [7.513, 5.733, 21.717], [1.347, 5.722, 17.979], [8.891, 4.037, 19.706], [7.844, 7.482, 23.531], [6.398, 3.984, 22.015], [10.239, 9.233, 21.509], [6.198, 2.194, 17.915], [3.52, 0.472, 19.819], [8.897, 5.346, 17.547], [5.383, 3.253, 14.257], [6.448, 9.022, 14.935], [2.832, 9.52, 13.266], [7.54, 0.766, 18.146], [7.729, 10.118, 14.629], [5.065, 0.903, 15.696], [2.233, 3.933, 12.836], [7.892, 9.805, 12.643], [5.805, 5.981, 15.436], [8.13, 2.986, 12.152], [5.472, 4.968, 13.912], [0.258, 7.689, 16.468], [6.337, 5.777, 18.132], [1.479, 6.094, 14.139], [7.791, 1.281, 11.878], [3.621, 7.341, 16.493], [7.276, 5.061, 13.631], [5.953, 1.474, 11.526], [3.451, 9.642, 17.692], [3.87, 8.812, 14.428], [6.36, 2.16, 15.354], [7.355, 3.755, 16.092], [2.224, 0.584, 18.451], [8.05, 5.564, 15.668]]}, "structure_after_r2SCAN": {"cell_angstrom": [10.5, 10.5, 29.0], "elements": "O Si Si Si O O O Si O O O O O O O Si O O Si Si O O Si O O Si O O Si O Si O Si O Si O O O Si O O O O O Si Si O O O Si O O O O Si O O Si O O O O O Si O Si O Si Si Si O O O O Hf O O O Hf Hf O Hf O Hf Hf O O Hf O O O O Hf O O O O Hf Hf O O O Hf O O Hf O O O O Hf O Hf Hf O O Hf Hf Hf O O O O O O O O O Hf O O Hf Hf Hf Hf O O O O Hf O O O O O O Ge Ti Ti O O O O O Ge O O O Ti O O O O O Ti O Ti Ti", "tags": "000101011001010100111011011100010111100000010000100101010111101011000101121212111112222212121112122222221121222112121211212212111121221211222111111111111111111111111111", "positions_angstrom": [[7.743, 0.365, 5.797], [9.655, 6.299, 8.416], [7.18, 1.645, 6.672], [7.968, 4.483, 12.112], [1.966, 5.513, 5.999], [2.851, 3.861, 10.013], [10.245, 7.582, 7.631], [2.469, 9.828, 10.497], [3.746, 0.35, 10.478], [6.762, 8.245, 5.603], [7.498, 1.3, 8.25], [9.294, 1.047, 10.627], [8.402, 5.485, 7.765], [5.377, 9.451, 12.002], [0.429, 5.288, 8.337], [9.364, 8.184, 16.361], [3.124, 0.401, 7.024], [3.268, 7.054, 7.761], [2.223, 4.531, 14.272], [1.754, 3.993, 11.204], [6.924, 4.909, 10.938], [9.973, 4.476, 6.046], [5.857, 6.124, 11.147], [4.976, 5.703, 12.446], [5.882, 6.712, 7.59], [10.27, 6.257, 11.279], [6.837, 7.408, 11.428], [7.26, 9.869, 10.286], [1.796, 0.036, 7.893], [5.55, 1.588, 6.473], [4.544, 6.226, 8.348], [1.184, 0.14, 11.085], [3.195, 3.532, 8.44], [9.455, 6.692, 9.945], [4.714, 0.439, 11.768], [9.382, 8.938, 14.928], [0.689, 2.8, 10.916], [1.057, 1.199, 8.788], [6.973, 10.341, 8.799], [4.412, 6.795, 5.463], [4.245, 4.676, 7.966], [9.366, 8.758, 5.611], [4.045, 2.17, 8.549], [10.373, 7.532, 12.228], [7.913, 9.271, 6.192], [8.308, 4.665, 6.368], [7.144, 5.593, 5.564], [2.264, 9.379, 8.939], [3.656, 0.548, 13.012], [2.872, 6.86, 6.184], [5.365, 10.351, 8.441], [4.852, 6.411, 9.926], [7.734, 9.245, 7.84], [2.755, 8.691, 11.619], [6.051, 6.814, 5.978], [1.174, 5.502, 11.034], [7.751, 3.126, 6.342], [6.855, 8.99, 11.607], [7.488, 1.249, 13.875], [3.702, 7.22, 19.13], [1.163, 9.341, 17.964], [1.903, 3.441, 7.428], [9.398, 5.124, 12.006], [0.908, 4.65, 6.905], [1.881, 3.743, 15.644], [4.359, 5.755, 16.023], [0.64, 10.018, 6.922], [0.274, 8.526, 6.431], [4.538, 0.976, 7.591], [0.373, 1.323, 10.317], [1.712, 7.989, 5.793], [8.047, 7.194, 16.311], [3.796, 5.024, 14.636], [2.341, 5.55, 21.614], [10.154, 2.069, 19.326], [10.314, 2.055, 21.408], [6.104, 8.874, 17.698], [2.342, 9.051, 21.617], [4.827, 2.039, 19.294], [4.783, 5.421, 19.301], [8.743, 2.064, 17.88], [10.261, 5.478, 19.176], [0.992, 7.367, 19.659], [3.807, 9.049, 23.015], [6.472, 0.306, 21.913], [7.587, 2.058, 21.615], [5.059, 5.556, 21.431], [6.472, 7.304, 21.913], [7.698, 0.418, 16.22], [5.102, 0.303, 23.387], [3.48, 1.858, 17.766], [7.918, 3.806, 23.432], [10.183, 9.094, 19.34], [6.168, 3.746, 19.758], [0.974, 3.747, 19.629], [7.584, 9.056, 21.618], [1.401, 9.227, 14.042], [3.807, 2.049, 23.015], [9.064, 2.055, 22.996], [10.356, 7.305, 23.362], [7.916, 0.307, 23.43], [10.312, 5.554, 21.408], [3.806, 5.55, 23.013], [5.059, 9.055, 21.432], [9.008, 7.217, 19.425], [0.404, 7.512, 14.099], [2.659, 7.299, 23.431], [8.919, 0.25, 19.474], [2.659, 3.8, 23.431], [5.102, 7.301, 23.388], [1.227, 0.3, 21.896], [8.896, 9.044, 17.66], [2.116, 7.506, 17.796], [1.227, 3.8, 21.893], [0.966, 0.355, 19.829], [2.659, 0.299, 23.436], [7.573, 3.759, 18.139], [9.064, 5.554, 22.995], [2.254, 3.599, 17.7], [1.047, 1.872, 17.841], [10.358, 3.801, 23.364], [4.089, 4.767, 17.27], [10.355, 0.304, 23.363], [5.102, 3.803, 23.389], [6.132, 7.423, 19.853], [5.06, 2.056, 21.432], [6.198, 0.255, 19.633], [9.492, 5.906, 14.676], [4.804, 9.076, 19.302], [3.626, 3.784, 19.451], [2.342, 2.048, 21.617], [7.39, 7.344, 18.281], [1.226, 7.301, 21.893], [9.063, 9.054, 22.995], [4.885, 9.324, 15.91], [7.586, 5.555, 21.616], [1.444, 5.55, 17.901], [8.977, 3.864, 19.62], [7.917, 7.304, 23.43], [6.472, 3.805, 21.914], [10.312, 9.054, 21.408], [6.282, 2.029, 17.815], [3.599, 0.299, 19.728], [8.998, 5.164, 17.456], [5.479, 3.098, 14.176], [6.566, 8.863, 14.861], [2.91, 9.429, 13.244], [7.619, 0.586, 18.068], [7.831, 9.976, 14.548], [5.165, 0.737, 15.61], [2.247, 3.833, 12.785], [7.952, 9.695, 12.585], [5.879, 5.806, 15.379], [8.187, 2.912, 12.081], [5.55, 4.818, 13.85], [0.326, 7.516, 16.422], [6.425, 5.605, 18.044], [1.584, 5.994, 14.121], [7.835, 1.204, 11.849], [3.698, 7.157, 16.418], [7.346, 4.952, 13.561], [6.0, 1.405, 11.537], [3.56, 9.485, 17.596], [3.971, 8.652, 14.347], [6.451, 2.018, 15.289], [7.447, 3.583, 16.01], [2.314, 0.41, 18.357], [8.156, 5.398, 15.577]]}, "run_times": ["melt and quench of 2 cells with the learned potential PET-MAD, 64 runs (168 atoms): 2,078 to 5,121 s each on 4 vCPUs (AMD EPYC, Intel Xeon).", "r²SCAN relaxation, 128 runs (168 atoms): 101 to 669 s each on 16 vCPUs (AMD EPYC, Intel Xeon).", "HSE06 single point, 4 runs (168 atoms): 376 to 597 s each on 16 vCPUs (AMD EPYC)."]}